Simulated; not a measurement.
{"formula": "NiIr", "space_group": "P-6m2", "property": "orbital make-up of the electronic states", "method": {"name": "r²SCAN, with Löwdin's projections of the states", "program": "our DFT code", "known_error": "In our tests on 61 crystals, our DFT code and VASP agreed within 0.05 eV on a centre and 1 point on a share nine times in ten, but another choice of orbitals often changes a share by 10 to 60% of itself, and typically moves a centre by 0.1 eV, or by 0.3 for an early metal's d and 0.7 for a metal's p."}, "notes": ["Our DFT code projects the states on free atoms' orbitals, made orthogonal by Löwdin's method, and our own script averages over energy, so counts and shares are approximate.", "A shell's centre is the mean energy of the middle 80% of its filled states, over all its element's atoms, and its marks are the means around their 10% and 90% points. Its count includes its share of the bonds, so a formally empty shell has one too.", "Energies are from the Fermi level, and states are counted down to −12 eV. A shell may have gaps between its marks, so its centre is a mean and needn't be a level. Weight in a distant band can pull a mark far out, and the centre too.", "Densities of states are of both spins, and are converged to about 5%, except beside narrow peaks and in dips. Those at the Fermi level are averaged over about 0.1 eV, so beside a steep edge they take in its tail.", "The rest of the states lies in shells that aren't named, such as most elements' outer s, or in no orbital, as between the atoms. Most metals' empty p shells aren't projected on, so their neighbours' counts and shares take in part of that weight.", "These states are calculated without spin–orbit coupling, which would split Ir 5d.", "The remaining notes are on the crystal's structure and ground state.", "r²SCAN can give a metal moments that are too large, or that the real one lacks, and can choose the wrong order."], "structure": {"cell": {"a": 2.663, "c": 4.168}, "sites": [["Ni", "1a", 0, 0, 0], ["Ir", "1d", "1/3", "2/3", 0.5]], "relaxed_in": "r²SCAN", "starting_structure": "a calculated one from the Alexandria database"}, "values": {"filled_shells": {"Ni 3d": {"electrons_per_atom": 8.7, "centre_eV": -2.32, "lower_mark_eV": -4.5, "upper_mark_eV": -0.6}, "Ir 5d": {"electrons_per_atom": 7.9, "centre_eV": -3.72, "lower_mark_eV": -6.4, "upper_mark_eV": -0.8}}, "states_at_the_fermi_level_per_eV_per_atom": 1.16, "mean_states_per_eV_per_atom_in_ranges_from_the_fermi_level": {"−1.5 to 0 eV": 1.4, "−0.3 to 0 eV": 1.1, "0 to 0.3 eV": 1.03, "0 to 1.5 eV": 0.79}, "shares_at_the_fermi_level_percent": {"Ni 3d": 61, "Ir 5d": 34, "the rest": 5}, "states_at_the_fermi_level_per_eV_per_atom_of_its_element": {"Ni 3d": 1.41, "Ir 5d": 0.79}}, "ground_state": {"method": "r²SCAN", "program": "our DFT code", "energy_above_hull_meV_per_atom": 72, "magnetic_order": "ferromagnetic"}, "notes_on_the_results": {"notes": ["Within 1.5 eV of the Fermi level the density of states, per eV and atom and averaged over about 0.1 eV, is highest (2.10) at the lower end of that range. Within 1.5 eV of the Fermi level it is lowest (0.36) at +1.45 eV.", "The remaining notes are on the crystal's structure and ground state.", "The crystal lies 72 meV per atom above another structure of this formula, one from Alexandria in space group I4_1/amd."]}, "run_times": {"this_property": ["Our DFT code, r²SCAN single point with density of states (2 atoms, 2,025 k-points, 12,544-point k-mesh for the density of states, spin-polarised): 26 s on 4 vCPUs (Intel Xeon)."]}}